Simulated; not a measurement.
{"formula": "Y2Pt2BiSb", "space_group": "Pm", "property": "relaxed structure and formation energy", "method": {"name": "r²SCAN", "program": "dft", "known_error": "On compounds other than oxides and halides in our tests, it missed measured formation enthalpies by 0.06 eV per atom and volumes by 1.6% on average. Its competing phases and elements may have used any of our builds. Put on one zero, their energies agreed within 0.13 meV per atom in nine of ten, but about one magnetic run in fifty ended in another state."}, "notes": ["A learned potential took the relaxation's first steps, and DFT finished it. No distortion of lower symmetry was looked for, except any that an order of spins or orbitals brings, so the crystal may be unstable against one.", "The values with spin–orbit coupling rest on a further run, with no atom moved. All the others leave it out. In our tests on four compounds of Pb, formation energies lay 0.12 eV per atom below measured enthalpies on average without the coupling, and 0.03 below with it.", "The hull is built from a list of measured and predicted phases of these elements, in the same method. Most of those were relaxed by a learned potential and then loosely by DFT, which in a few left the potential's cell as it was.", "In our tests the cohesive energies of 22 transition metals missed by 0.4 eV per atom on average, and a compound carries its elements' errors in proportion.", "Without spin–orbit coupling, which lowers free atoms of Tl, Pb, Bi and Po, the cohesive energy is too high.", "A label such as Y1 counts that element's sites, in the structure's order.", "Our list of phases has no other structure of this formula, so none was compared."], "caution": "Some of these results are doubtful; see the notes after them.", "structure": {"cell": {"a": 11.508, "b": 4.698, "c": 11.513, "beta": 109.47}, "sites": [["Y", "1a", 0, 0, 0], ["Y", "1a", 0.2483, 0, 0.7518], ["Y", "1a", 0.4967, 0, 0.4954], ["Y", "1a", 0.7517, 0, 0.2496], ["Y", "1b", 0.1245, 0.5, 0.373], ["Y", "1b", 0.3738, 0.5, 0.1229], ["Y", "1b", 0.6265, 0.5, 0.8764], ["Y", "1b", 0.8717, 0.5, 0.6237], ["Pt", "1a", 0.0013, 0, 0.2457], ["Pt", "1a", 0.2449, 0, 0.9998], ["Pt", "1a", 0.4994, 0, 0.7493], ["Pt", "1a", 0.7427, 0, 0.4934], ["Pt", "1b", 0.123, 0.5, 0.6302], ["Pt", "1b", 0.3728, 0.5, 0.3673], ["Pt", "1b", 0.6307, 0.5, 0.1298], ["Pt", "1b", 0.8791, 0.5, 0.8789], ["Bi", "1a", 0.5002, 0, 0.0003], ["Bi", "1a", 0.749, 0, 0.7487], ["Bi", "1a", 0.999, 0, 0.4995], ["Bi", "1b", 0.3735, 0.5, 0.6237], ["Sb", "1a", 0.249, 0, 0.2479], ["Sb", "1b", 0.1236, 0.5, 0.8749], ["Sb", "1b", 0.6234, 0.5, 0.3729], ["Sb", "1b", 0.8759, 0.5, 0.1249]], "relaxed_in": "r²SCAN", "before_relaxation": {"source": "a calculated one from the Open Quantum Materials Database", "space_group": "Pm", "cell": {"a": 11.566, "b": 4.723, "c": 11.571, "beta": 109.43}, "sites": [["Y", "1a", 0, 0, 0], ["Y", "1a", 0.2481, 0, 0.7517], ["Y", "1a", 0.497, 0, 0.4951], ["Y", "1a", 0.7512, 0, 0.2492], ["Y", "1b", 0.1241, 0.5, 0.372], ["Y", "1b", 0.3732, 0.5, 0.123], ["Y", "1b", 0.6267, 0.5, 0.8767], ["Y", "1b", 0.8722, 0.5, 0.6238], ["Pt", "1a", 0.0004, 0, 0.245], ["Pt", "1a", 0.2447, 0, 1], ["Pt", "1a", 0.4995, 0, 0.7492], ["Pt", "1a", 0.7434, 0, 0.4935], ["Pt", "1b", 0.1232, 0.5, 0.6295], ["Pt", "1b", 0.373, 0.5, 0.3676], ["Pt", "1b", 0.6297, 0.5, 0.1297], ["Pt", "1b", 0.8795, 0.5, 0.8791], ["Bi", "1a", 0.4995, 0, 0.0002], ["Bi", "1a", 0.7493, 0, 0.7488], ["Bi", "1a", 0.9991, 0, 0.4988], ["Bi", "1b", 0.3737, 0.5, 0.6234], ["Sb", "1a", 0.2489, 0, 0.2482], ["Sb", "1b", 0.1237, 0.5, 0.8747], ["Sb", "1b", 0.6237, 0.5, 0.3731], ["Sb", "1b", 0.8752, 0.5, 0.1245]]}}, "values": {"formation_energy_eV_per_atom": -1.262, "energy_above_hull_meV_per_atom": 1, "cohesive_energy_eV_per_atom": 5.33, "band_gap_eV": 0.0, "states_at_fermi_level_per_eV_per_atom": 0.003, "unenhanced_sommerfeld_coefficient_mJ_per_K2_per_mol_of_atoms": 0.007, "density_g_per_cm3": 10.17, "volume_Å3_per_atom": 24.45, "magnetic_order": "none", "formation_energy_with_spin_orbit_eV_per_atom": -1.221, "band_gap_with_spin_orbit_eV": 0.0, "states_at_fermi_level_with_spin_orbit_per_eV_per_atom": 0.003, "dimensions_of_bonding": 3, "is_polar": true, "nearest_neighbours_Å": {"Pt–Sb": 2.82, "Y–Pt": 2.82, "Pt–Bi": 2.88}, "neighbours": {"Y1": "4 Pt (2 at 2.82 and 2 at 2.85 Å), 5 Sb (1 at 3.30, 2 at 3.31 and 2 at 3.32 Å) and 1 Bi at 3.34 Å", "Y2": "4 Pt (3 at 2.87 and 1 at 2.90 Å), 2 Sb at 3.31 Å and 4 Bi (2 at 3.33 and 2 at 3.34 Å)", "Y3 and Y5": "4 Pt at 2.84 to 2.97 Å, 3 Sb at 3.29 to 3.32 Å and 3 Bi at 3.32 to 3.36 Å", "Y4": "4 Pt (3 at 2.84 and 1 at 2.89 Å), 2 Bi at 3.30 and 3.33 Å and 4 Sb (2 at 3.31 and 2 at 3.33 Å)", "Y6": "4 Pt (1 at 2.82, 2 at 2.88 and 1 at 2.93 Å), 4 Sb (1 at 3.31 and 3 at 3.32 Å) and 2 Bi at 3.32 Å", "Y7": "4 Pt (2 at 2.89 and 2 at 2.90 Å), 1 Sb at 3.31 Å and 5 Bi (4 at 3.32 and 1 at 3.36 Å)", "Y8": "4 Pt (1 at 2.87 and 3 at 2.91 Å), 4 Bi (2 at 3.31 and 2 at 3.33 Å) and 2 Sb at 3.32 and 3.34 Å", "Pt1, Pt2 and Pt6": "4 Y at 2.82 to 2.89 Å, 3 Sb at 2.84 to 2.86 Å and 1 Bi at 2.93 to 2.95 Å", "Pt3": "4 Bi (3 at 2.88 and 1 at 2.89 Å) and 4 Y (2 at 2.89, 1 at 2.90 and 1 at 2.91 Å)", "Pt4, Pt7 and Pt8": "2 Sb at 2.83 to 2.84 Å, 4 Y at 2.84 to 2.93 Å and 2 Bi at 2.92 to 2.93 Å", "Pt5": "1 Sb at 2.82 Å, 4 Y (3 at 2.87 and 1 at 2.97 Å) and 3 Bi (2 at 2.90 and 1 at 2.91 Å)", "Bi1, Bi2, Bi3 and Bi4": "4 Pt at 2.88 to 2.95 Å and 6 Y at 3.30 to 3.36 Å", "Sb1, Sb2, Sb3 and Sb4": "4 Pt at 2.82 to 2.86 Å and 6 Y at 3.29 to 3.34 Å"}, "lowest_mixture_of_other_formulas": [{"formula": "YPtBi", "space_group": "F-43m", "share_of_atoms": 0.5, "formation_energy_eV_per_atom": -1.168, "structure_is_from": "the Materials Project"}, {"formula": "YPtSb", "space_group": "F-43m", "share_of_atoms": 0.5, "formation_energy_eV_per_atom": -1.358, "structure_is_from": "the Materials Project"}], "energy_above_that_mixture_meV_per_atom": 1}, "notes_on_the_results": {"notes": ["The states at the Fermi level are averaged over about 0.1 eV. The mesh of k-points doesn't resolve so few, so they and the Sommerfeld coefficient are only rough.", "The formation energy is relative to hcp Y (ferromagnetic in r²SCAN, unlike the real metal; the moments lower that metal by about 40 meV per Y atom), fcc Pt, rhombohedral Bi and rhombohedral Sb.", "No lower state came from starting with parallel spins.", "Any gap is under 0.05 eV, as the valence and conduction bands touch or nearly do. They are at most 0.01 eV apart.", "With spin–orbit coupling any gap is at most 0.01 eV.", "Its bands, in r²SCAN, touch or overlap only slightly, and that functional can close a real gap."]}, "run_times": {"relaxation_and_ground_state": ["The learned potential PET-MAD, first guess at the structure, which DFT may not use (24 atoms): 16 s on 4 vCPUs (AMD EPYC).", "r²SCAN single point, 5 runs (24 atoms): from 29 s (60 k-points, light settings) to 50 s (60 k-points, spin-polarised, light settings) on 16 vCPUs, summing to 3.1 min.", "r²SCAN relaxation (24 atoms, 72 k-points, 4 steps): 76 s on 16 vCPUs (Intel Xeon).", "r²SCAN single point with band energies, 3 runs (24 atoms, 84 k-points): from 42 s (bands at 8 k-points) to 3.4 min (bands at 140 k-points) on 16 vCPUs (Intel Xeon), summing to 5.4 min.", "r²SCAN single point with density of states (24 atoms, 48 k-points, 384-point k-mesh for the density of states): 3.8 min on 16 vCPUs (Intel Xeon).", "r²SCAN+SOC single point with density of states (24 atoms, 48 k-points, 384-point k-mesh for the density of states): 22 min on 16 vCPUs (Intel Xeon).", "r²SCAN+SOC single point with band energies (24 atoms, 48 k-points, bands at 14 k-points): 2.8 min on 16 vCPUs (Intel Xeon).", "Together these used 10 vCPU-hours."]}}